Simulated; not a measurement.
{"formula": "CoV2O6", "space_group": "C2/m", "property": "surface energy and band edges", "of": {"face": "(0 1 0)", "termination": "half a plane of CoV2O6, with CoV2O6 at 1.73 Å beneath it as cut"}, "method": {"name": "r²SCAN+U (U = 2.3 eV on Co and 1 eV on V) on a slab, with HSE06 for the band edges that are marked so", "program": "dft", "known_error": "Magnets with a gap are untested, and on ten faces of other crystals ionisation energies were on average 0.8 eV too low in r²SCAN and 0.4 eV off in HSE06, and up to 1.7 and 1.1 too low. No slab in those tests had a U."}, "notes": ["The slab was started in the crystal's magnetic order, and no other was tried at the face.", "The band edges are the crystal's own, and leave out the face's states in the gap.", "The moments are sizes, for each element's outermost atoms, however deep those lie. Each is within a sphere whose radius is about 0.4 of its atom's shortest bond, so a change in that bond at the face changes the value by that alone.", "The cut leaves half of one plane on each side, and a face that ends in a whole plane can have very different values.", "The cut breaks 6.9 Co–O (2.18 Å) and 6.9 V–O (1.84 Å) bonds per nm², for the two new faces together.", "The slab is bare and stoichiometric. A learned potential (PET-OMat) chose its cut and starting positions, from which r²SCAN+U relaxed it, with its middle held. A reconstruction may have been missed.", "The remaining notes are on the crystal's structure and ground state.", "In our tests on oxides, the gap in r²SCAN with a U missed measured ones by 0.5 eV on average, and was about as often too wide as too narrow.", "r²SCAN+U can choose the wrong magnetic order, or give one to a crystal that really has none."], "caution": "Some of these results are doubtful; see the notes after them.", "values": {"surface_energy_J_per_m2": 0.85, "ionisation_energy_eV": 7.48, "electron_affinity_eV": 5.1, "ionisation_energy_hse06_eV": 7.99, "electron_affinity_hse06_eV": 4.76, "gap_at_face_eV": 2.17, "filled_surface_states_above_valence_top_eV": 0.21, "tensile_surface_stress_averaged_over_directions_N_per_m": 0.3, "outer_atoms_move_out_from_slab_middle_A": {"Co": -0.14, "O": {"least": -0.6, "greatest": 0.47}, "V": {"least": -0.31, "greatest": -0.17}}, "moment_within_spheres_of_topmost_atoms_μB": {"Co": 2.53}, "their_moment_within_spheres_in_the_crystal_μB": {"Co": 2.57}}, "structure": {"cell": {"a": 9.272, "b": 3.464, "c": 6.698, "beta": 110.87}, "sites": [["Co", "2a", 0, 0, 0], ["V", "4i", 0.1972, 0, 0.6608], ["O", "4i", 0.0408, 0, 0.7284], ["O", "4i", 0.3065, 0, 0.4342], ["O", "4i", 0.35, 0, 0.888]], "relaxed_in": "r²SCAN+U (U = 2.3 eV on Co and 1 eV on V)", "starting_structure": "a calculated one from the Materials Project", "slab": {"atoms": 198, "thickness_A": 19.1, "surface_cell": {"a": 9.27, "b": 13.4, "gamma": 110.9}}}, "ground_state": {"method": "r²SCAN+U", "program": "dft", "energy_above_hull_meV_per_atom": 0, "magnetic_order": "antiferromagnetic"}, "notes_on_the_results": {"notes": ["Relaxing moves O atoms by up to 1.6 Å, so the values are of a face that has rearranged, and may no longer end as it was cut.", "In HSE06 the crystal and the slab may have their open shells in different states, so its band edges are less sure.", "In the slab's middle, the orbitals that have a U started from the crystal's own filling. Near its faces they went on from a thinner slab's, which had started from that too. The free atoms were slightly shaken. Some or all of the outer Co ions ended in another filling than the crystal's. The outer ions' other fillings weren't searched, and one may lie lower."]}, "run_times": {"this_property": ["The learned potential PET-OMat, first guess at the structure, which DFT may not use (18 atoms): 13 s on 4 vCPUs (AMD EPYC).", "The learned potential PET-OMat, screening and relaxations of candidate slabs, 5 runs: from 10 s (at most 96 atoms) to 9.0 min (at most 200 atoms, 4 faces) on 16 vCPUs, summing to 23 min.", "r²SCAN+U relaxation in a fixed cell, 8 runs (spin-polarised): from 31 s (18 atoms, 20 k-points, cell with vacuum, 6 steps) to 59 min (144 atoms, 4 k-points, cell with vacuum, 22 steps) on 16 vCPUs (AMD EPYC), summing to 73 min.", "r²SCAN+U relaxation in a fixed cell (198 atoms, 4 k-points, spin-polarised, cell with vacuum, 8 steps): 10 min on 32 vCPUs (AMD EPYC).", "r²SCAN+U single point, 4 runs (18 atoms, spin-polarised): from 17 s (72 k-points) to 34 s (12 k-points, cell with vacuum) on 4 vCPUs (AMD EPYC), summing to 88 s.", "r²SCAN+U single point, 9 runs (spin-polarised): from 21 s (18 atoms, 84 k-points) to 7.9 min (198 atoms, 6 k-points, cell with vacuum) on 16 vCPUs, summing to 24 min.", "r²SCAN+U single point with band energies, 3 runs (spin-polarised, cell with vacuum): from 2.0 min (36 atoms, 30 k-points, bands at 53 k-points) to 17 min (198 atoms, 6 k-points, bands at 14 k-points) on 16 vCPUs (AMD EPYC), summing to 24 min.", "r²SCAN+U single point with band energies (18 atoms, 54 k-points, bands at 1 k-point, spin-polarised): 27 s on 4 vCPUs (AMD EPYC).", "HSE06 single point with band energies (18 atoms, 54 k-points, bands at 7 k-points, spin-polarised): 48 s on 16 vCPUs (AMD EPYC).", "HSE06 single point, 2 runs (spin-polarised, cell with vacuum): 15 min (18 atoms, 12 k-points) and 2.9 h (54 atoms, 4 k-points) on 16 vCPUs (AMD EPYC).", "HSE06 single point (144 atoms, 2 k-points, spin-polarised, cell with vacuum): 6.5 h on 32 vCPUs (AMD EPYC).", "HSE06 single point, with its SCF unconverged (144 atoms, 2 k-points, spin-polarised, cell with vacuum): 75 min on 32 vCPUs (Intel Xeon).", "Together these used 343 vCPU-hours.", "These runs were for 3 cuts of its faces together."]}}